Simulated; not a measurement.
{"formula": "KAgHgBr6", "space_group": "P1", "property": "effective masses", "method": {"name": "r²SCAN+rVV10 without spin–orbit coupling or phonons, as the bare bands' conductivity masses, averaged over each edge's carriers at 300 K", "program": "The DFT code and BoltzTraP2 26.3.1", "known_error": "In our tests against HSE06 with spin–orbit coupling, r²SCAN's mean masses were 8% off for the electrons of 12 semiconductors and 13% off for the holes of nine, which were mostly too light."}, "notes": ["A carrier's mass is the harmonic mean over directions.", "The distance to the next band is the least at one k-point, among the states within 0.1 eV of the edge.", "Spin–orbit coupling on its heavy atoms can change the masses markedly.", "Coordinates of k are in the reciprocal axes of the conventional cell.", "The remaining notes are on the crystal's structure and ground state.", "The gap of a halide in r²SCAN+rVV10 is typically 25 to 35% too narrow, by our tests."], "caution": "The crystal's structure or ground state is in some doubt; see the notes after the results.", "values": {"electron_mass_mₑ": 1.7, "electron_masses_by_direction_mₑ": {"at 19° from [11−1]": 0.76, "at 20° from b": 3.0, "at 28° from [101]": 7.8}, "electron_density_of_states_mass_mₑ": 3.1, "effective_density_of_conduction_states_at_300_K_per_cm3": 1.4e+20, "conduction_bottom_at": "near k = (0.19, 0.11, −0.23)", "distance_to_the_next_conduction_band_eV": 0.87, "hole_mass_mₑ": 2.2, "hole_masses_by_direction_mₑ": {"at 13° from a": 1.0, "at 18° from the normal to the ab plane": 3.3, "at 19° from b": 8.4}, "hole_density_of_states_mass_mₑ": 3.8, "effective_density_of_valence_states_at_300_K_per_cm3": 1.9e+20, "valence_top_at": "zone-boundary point k = (0.5, 0.5, 0.5)", "distance_to_the_next_valence_band_eV": 0.06}, "structure": {"cell": {"a": 5.227, "b": 7.322, "c": 7.73, "alpha": 78.55, "beta": 84.23, "gamma": 74.64}, "sites": [["K", "1a", 0, 0, 0], ["Ag", "1a", 1.0076, 0.5452, 0.4315], ["Hg", "1a", 0.5042, 0.0489, 0.5102], ["Br", "1a", 0.3224, 0.4998, 0.1089], ["Br", "1a", 0.4175, 0.2179, 0.7659], ["Br", "1a", 0.6606, 0.6177, 0.9027], ["Br", "1a", 0.5613, 0.8441, 0.2797], ["Br", "1a", 1.0278, 0.7539, 0.6628], ["Br", "1a", 0.9437, 0.2353, 0.353]], "relaxed_in": "r²SCAN+rVV10", "starting_structure": "a calculated one from the Alexandria database"}, "ground_state": {"method": "r²SCAN+rVV10", "program": "dft", "energy_above_hull_meV_per_atom": 57, "magnetic_order": "none"}, "notes_on_the_results": {"notes": ["The remaining notes are on the crystal's structure and ground state.", "The crystal's relaxation moved far from the starting structure."]}, "run_times": {"this_property": ["r²SCAN+rVV10 single point with band energies, 5 runs (9 atoms, 40 k-points): from 12 s (bands at 106 k-points) to 37 s (bands at 293 k-points) on 16 vCPUs, summing to 2.1 min.", "r²SCAN+rVV10 single point with band energies (9 atoms, 40 k-points, bands at 2 k-points): 17 s on 4 vCPUs (Intel Xeon).", "BoltzTraP2, band interpolation and Boltzmann transport (9 atoms, 4 bands, 629 irreducible k-points): 8 s on 4 vCPUs (AMD EPYC).", "Together these used 36 vCPU-minutes."]}}